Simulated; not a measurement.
{"formula": "Y5Ni2Se2", "space_group": "Cmce", "property": "Bader charges", "method": {"name": "r²SCAN, with Bader's analysis of the density", "program": "our DFT code", "known_error": "In our tests on over 100 crystals, our DFT code's and VASP's mean charges of an element differed by 0.01 e in the median, and by about 0.3 e at most, in perchlorates, where our DFT code's match a calculation with all the electrons."}, "notes": ["Sites are numbered by element in the order of the structure's list, and are given only where an element's atoms differ by 0.05 e or more.", "A Bader charge is not an oxidation state: in a salt it's usually smaller, and in an alloy it also counts how the atoms share the space.", "Our own script averages the atoms' charges, and gives any maximum of the density on a bond between two like atoms of a non-metal or metalloid to those atoms.", "Electrons between the atoms, as in an electride, count as an atom's unless the density has a maximum there."], "values": {"mean_charges_e": {"Y": 1.51, "Ni": -2.2, "Se": -1.57}, "charges_of_unlike_sites_e": {"Y1": 1.32, "Y2": 1.56}, "mean_basin_volumes_Å3": {"Y": 17.2, "Ni": 27.6, "Se": 33.0}}, "structure": {"cell": {"a": 14.873, "b": 7.466, "c": 7.468}, "sites": [["Y", "4a", 0, 0, 0], ["Y", "16g", 0.1263, 0.1603, 0.3423], ["Ni", "8f", 0, 0.1322, 0.6306], ["Se", "8d", 0.2044, 0, 0]], "relaxed_in": "r²SCAN", "starting_structure": "a calculated one from the Alexandria database"}, "ground_state": {"method": "r²SCAN", "program": "our DFT code", "energy_above_hull_meV_per_atom": 76, "magnetic_order": "none"}, "run_times": {"this_property": ["Our DFT code, r²SCAN single point with Bader charges (18 atoms, 300 k-points): 37 s on 16 vCPUs (Intel Xeon)."]}}